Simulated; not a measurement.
{"material": "amorphous Ti₀.₈Y₀.₂O₁.₉ on monolayer MoS₂", "family": "amorphous insulators on monolayer channels", "design": {"channel": "MoS2", "host": "Ti", "guest": "Y", "share": 0.2, "nitrogen": 0}, "what": "one periodic stack of amorphous Ti₀.₈Y₀.₂O₁.₉ and monolayer MoS₂, with two interfaces", "formula": "Mo12Ti32Y8H8O80S24", "method": "A stack is periodic, with one perfect trigonal prismatic sheet of 12 formula units between the two faces of a film of the insulator. The film was melted and quenched alone by the learned potential PET-MAD, with every mass set to 25 u, and four hydrogens on each face, which extra anions balance (two H₂O in an oxide). Restraints kept it within 21 Å, the anions apart, and each hydrogen on an anion near its face. That potential, with D3's dispersion, laid the sheet on the film and set the stack's height. Then r²SCAN+rVV10 relaxed its atoms for up to about eight steps at Γ, and r²SCAN at one other k-point lined up the sheet and the film's middle by the potentials at their atoms. The insulator's edges are medians over 6 cells of the glass alone, which PET-MAD quenched and r²SCAN relaxed. They are from PBE0 with 1/ε∞ of exact exchange, in one snapshot of PET-MAD's zero-point and 300 K vibrations. The sheet is cut from the 2H crystal, as r²SCAN+rVV10 relaxes that. Its edges are the free sheet's in HSE06, each moved as spin–orbit coupling moves r²SCAN's. The code is our DFT code, but for the crystal, the spin–orbit shifts and the glass's ε∞, which are VASP's.", "check_against_measurements": {"summary": "This method failed its check, against 20 barriers for holes by photoemission on MoS₂ and WS₂ of one or more layers. A change of insulator was 1.31 eV off (root mean square), where 0.5 was allowed and predicting no change gives 1.28. The values were 1.0 eV off, and the worst, one each of TiO₂ and ZnO, 2.5 eV. Three changes of channel on silica were 0.95 eV off, against 0.57. Six conduction edges by internal photoemission were from 0.4 eV too low to 1.4 eV too high. These figures are from before hydrogen was tethered to the anions in the melt. The channel's gap, which the barrier for electrons subtracts, is unchecked, as are the density, the permittivity and the bonds.", "properties": {}}, "caveats": ["The barriers rest on the dipoles of the film's faces, which the potential and the assumed amount of hydrogen set, and the standard errors leave that out. The potential feels no long-range field, and nothing keeps a film unpolarised. So a stack's barriers are for the film's middle, between faces whose own can differ by 2 eV. An insulator that is grown on a sheet may meet it quite differently, and its screening of the sheet's gap isn't included.", "A stack has a gap if r²SCAN gives it over 0.3 eV at its one k-point. The others are averaged in, and the mean is unsound if they are the majority.", "By our own rule, a cell is partly crystallised if its cations' strongest Bragg peak is over half a perfect crystal's. Glassy ones have 0.15 to 0.4 of it, and some lie between.", "The hybrid's gaps of these glasses can miss those of real films by about 2 eV either way. Silica's is 9.9 eV against a measured 8.9 (Afanas'ev and Stesmans, 2000).", "The quick quench leaves defects in some films, such as molecules of water, or silicon with under four anions."], "against_photoemission": "This very pair wasn't compared. In the check's TiO₂ on monolayer MoS₂, the barrier for holes is within 0.1 eV of one group's measured value. In the check's TiO₂ on multilayer MoS₂, the barrier for holes is 2.49 eV above one group's measured value. Those two groups' measurements conflict by about 2.5 eV, once the calculated change with thickness is allowed for. This design may miss by another amount.", "this_stack": {"electron_barrier_ev": 1.384, "hole_barrier_ev": 1.45, "r2scan_gap_at_one_k_point_ev": 2.125}, "mean_of_all_stacks": {"electron_barrier_ev": 1.047, "hole_barrier_ev": 1.788, "percent_with_a_gap": 100.0}, "partly_crystallised": false, "strongest_bragg_peak_of_the_cations": 0.187, "closest_pair_across_without_hydrogen": {"atoms": "S–O", "angstrom": 2.9}, "hydrogens_on_no_anion": 0, "oxygens_with_two_or_more_hydrogens": 0, "quench_ps": 15.0, "structure_from_learned_potential": {"lattice_angstrom": [[11.0, 0.0, 0.0], [-5.5, 9.526, 0.0], [0.0, 0.0, 23.344]], "sites_fractional": [["Mo", 0.1582, 0.6631, 0.0614], ["S", 0.8259, 0.3294, 0.9938], ["S", 0.8269, 0.3298, 0.1271], ["Mo", 0.3271, 0.9985, 0.0618], ["S", 0.9925, 0.6622, 0.994], ["S", 0.9916, 0.6628, 0.1276], ["Mo", 0.1595, 0.1632, 0.0602], ["S", 0.8258, 0.8291, 0.9939], ["S", 0.8275, 0.8312, 0.1274], ["Mo", 0.3267, 0.496, 0.0615], ["S", 0.9928, 0.1631, 0.9934], ["S", 0.9924, 0.1638, 0.1265], ["Mo", 0.4943, 0.8308, 0.062], ["S", 0.1612, 0.4977, 0.9945], ["S", 0.1584, 0.4954, 0.1275], ["Mo", 0.4938, 0.3301, 0.0605], ["S", 0.1606, 0.9961, 0.9941], ["S", 0.1581, 0.9951, 0.1263], ["Mo", 0.6614, 0.6632, 0.0614], ["S", 0.3276, 0.3311, 0.994], ["S", 0.3267, 0.3291, 0.1274], ["Mo", 0.8267, 0.9963, 0.0604], ["S", 0.4945, 0.6622, 0.9962], ["S", 0.4939, 0.6631, 0.1283], ["Mo", 0.6599, 0.1633, 0.0608], ["S", 0.3261, 0.8329, 0.9968], ["S", 0.326, 0.8305, 0.1283], ["Mo", 0.8263, 0.496, 0.0606], ["S", 0.4926, 0.1627, 0.994], ["S", 0.4945, 0.1653, 0.1275], ["Mo", 0.9917, 0.8284, 0.0603], ["S", 0.6605, 0.4972, 0.9939], ["S", 0.6602, 0.496, 0.1275], ["Mo", 0.9923, 0.3294, 0.0601], ["S", 0.6598, 0.9966, 0.9944], ["S", 0.6618, 0.9982, 0.1278], ["Ti", 0.481, 0.7281, 0.8282], ["O", 0.078, 0.2655, 0.4528], ["O", 0.213, 0.1967, 0.6623], ["Y", 0.3575, 0.9053, 0.718], ["Ti", 0.0329, 0.3283, 0.8003], ["O", 0.7445, 0.326, 0.3112], ["Ti", 0.5656, 0.2424, 0.779], ["Ti", 0.7461, 0.7968, 0.4507], ["O", 0.1161, 0.8187, 0.3927], ["O", 0.5542, 0.3312, 0.4885], ["Y", 0.3373, 0.9335, 0.8563], ["O", 0.2786, 0.9968, 0.6467], ["Ti", 0.6981, 0.0481, 0.6749], ["O", 0.1357, 0.1312, 0.2385], ["O", 0.5547, 0.8397, 0.362], ["O", 0.8839, 0.2335, 0.6769], ["Ti", 0.1502, 0.327, 0.5238], ["O", 0.6832, 0.9057, 0.8434], ["O", 0.5699, 0.0331, 0.5095], ["O", 0.8366, 0.051, 0.5044], ["O", 0.747, 0.0281, 0.5995], ["O", 0.8319, 0.9768, 0.3965], ["O", 0.6769, 0.6496, 0.7098], ["O", 0.9928, 0.8986, 0.3083], ["O", 0.0939, 0.4622, 0.3091], ["O", 0.9259, 0.645, 0.8198], ["O", 0.3161, 0.4875, 0.5066], ["O", 0.73, 0.4054, 0.7538], ["O", 0.8387, 0.2763, 0.4821], ["O", 0.6047, 0.1456, 0.8422], ["O", 0.3241, 0.4621, 0.3789], ["O", 0.5636, 0.6314, 0.8395], ["O", 0.5154, 0.9587, 0.6499], ["O", 0.3774, 0.077, 0.7817], ["O", 0.1212, 0.0137, 0.7461], ["Ti", 0.3493, 0.3108, 0.3668], ["Y", 0.5454, 0.1803, 0.3521], ["O", 0.1482, 0.326, 0.7349], ["O", 0.6164, 0.6039, 0.4701], ["Y", 0.6993, 0.5733, 0.7946], ["O", 0.3832, 0.2169, 0.3037], ["O", 0.4376, 0.7884, 0.897], ["O", 0.2718, 0.9771, 0.5041], ["O", 0.8355, 0.4712, 0.4132], ["Y", 0.2827, 0.2278, 0.7683], ["O", 0.8544, 0.8245, 0.7834], ["O", 0.4026, 0.9816, 0.4055], ["Y", 0.8532, 0.4203, 0.6794], ["Ti", 0.5125, 0.9111, 0.4289], ["O", 0.1814, 0.708, 0.8783], ["O", 0.0708, 0.4554, 0.5367], ["Y", 0.9141, 0.7063, 0.577], ["O", 0.6391, 0.1306, 0.733], ["O", 0.3422, 0.7581, 0.4578], ["O", 0.0352, 0.4829, 0.7486], ["O", 0.9281, 0.2647, 0.3675], ["Ti", 0.0467, 0.2329, 0.6594], ["Ti", 0.1004, 0.9791, 0.6629], ["O", 0.798, 0.5102, 0.5165], ["Ti", 0.5767, 0.5847, 0.637], ["O", 0.5895, 0.8124, 0.4756], ["Y", 0.398, 0.9505, 0.5752], ["Ti", 0.9578, 0.7482, 0.3512], ["Ti", 0.6733, 0.4914, 0.4394], ["O", 0.1563, 0.2669, 0.837], ["O", 0.0322, 0.4421, 0.8552], ["O", 0.8414, 0.0338, 0.2804], ["Ti", 0.8764, 0.1533, 0.4336], ["O", 0.6781, 0.0916, 0.3992], ["Ti", 0.6476, 0.3795, 0.5651], ["O", 0.268, 0.6815, 0.6758], ["O", 0.5019, 0.3504, 0.8105], ["O", 0.9505, 0.6074, 0.3107], ["Ti", 0.9023, 0.4342, 0.3438], ["O", 0.7719, 0.7934, 0.6179], ["Ti", 0.1345, 0.3899, 0.3792], ["Ti", 0.3606, 0.1791, 0.4995], ["O", 0.1757, 0.7916, 0.7786], ["Ti", 0.8811, 0.9687, 0.5745], ["Ti", 0.4328, 0.6695, 0.5185], ["O", 0.4654, 0.1791, 0.5733], ["O", 0.0657, 0.6907, 0.4987], ["O", 0.5518, 0.3908, 0.3801], ["O", 0.8567, 0.8315, 0.511], ["O", 0.0143, 0.5956, 0.6224], ["O", 0.0232, 0.1963, 0.5801], ["O", 0.4707, 0.2569, 0.701], ["O", 0.082, 0.5055, 0.4201], ["Ti", 0.2695, 0.5328, 0.7124], ["Ti", 0.6736, 0.0527, 0.8018], ["O", 0.5194, 0.6636, 0.583], ["Ti", 0.7412, 0.1432, 0.5396], ["O", 0.1447, 0.222, 0.3454], ["O", 0.3191, 0.6027, 0.7865], ["O", 0.1363, 0.9459, 0.8577], ["Ti", 0.0634, 0.6023, 0.8136], ["Ti", 0.9683, 0.497, 0.4795], ["O", 0.0416, 0.9489, 0.5851], ["O", 0.491, 0.4056, 0.6012], ["O", 0.4215, 0.5272, 0.6871], ["Ti", 0.1644, 0.583, 0.6035], ["O", 0.7059, 0.9265, 0.7231], ["O", 0.3175, 0.7211, 0.5631], ["Ti", 0.7042, 0.9937, 0.3361], ["O", 0.9708, 0.799, 0.6828], ["O", 0.945, 0.0272, 0.667], ["O", 0.7343, 0.523, 0.6227], ["O", 0.5946, 0.0505, 0.2879], ["O", 0.3172, 0.1927, 0.4247], ["Ti", 0.0452, 0.8592, 0.7965], ["O", 0.2562, 0.2303, 0.5371], ["O", 0.8663, 0.1732, 0.8016], ["O", 0.7344, 0.2813, 0.5921], ["Ti", 0.383, 0.2263, 0.6357], ["Ti", 0.8152, 0.8344, 0.7057], ["O", 0.1617, 0.4306, 0.6371], ["Ti", 0.0156, 0.0707, 0.3001], ["Ti", 0.2193, 0.8294, 0.4531], ["O", 0.8029, 0.6986, 0.3981], ["O", 0.4742, 0.8886, 0.7915], ["H", 0.6535, 0.1151, 0.2585], ["H", 0.1186, 0.0656, 0.2078], ["H", 0.3084, 0.1741, 0.2752], ["H", 0.1595, 0.556, 0.2965], ["H", 0.76, 0.8896, 0.8331], ["H", 0.1459, 0.2472, 0.8774], ["H", 0.5236, 0.8346, 0.919], ["H", 0.1986, 0.6505, 0.9044]]}, "structure_after_r2scan": {"lattice_angstrom": [[11.0, 0.0, 0.0], [-5.5, 9.526, 0.0], [0.0, 0.0, 23.344]], "sites_fractional": [["Mo", 0.1487, 0.6512, 0.0673], ["S", 0.8157, 0.3177, 0.9996], ["S", 0.8164, 0.3174, 0.1339], ["Mo", 0.3167, 0.9852, 0.0679], ["S", 0.9822, 0.6501, 0.9998], ["S", 0.9818, 0.6505, 0.1341], ["Mo", 0.1492, 0.1515, 0.0667], ["S", 0.8154, 0.8167, 0.9998], ["S", 0.8167, 0.8184, 0.1339], ["Mo", 0.3161, 0.4844, 0.0674], ["S", 0.983, 0.1513, 0.9994], ["S", 0.9821, 0.1516, 0.1332], ["Mo", 0.4829, 0.8176, 0.0678], ["S", 0.1503, 0.4855, 0.0001], ["S", 0.1486, 0.4839, 0.134], ["Mo", 0.4827, 0.3179, 0.0668], ["S", 0.1498, 0.9842, 0.0003], ["S", 0.1479, 0.9827, 0.1327], ["Mo", 0.6498, 0.6509, 0.0675], ["S", 0.316, 0.3183, 0.9999], ["S", 0.316, 0.3174, 0.1338], ["Mo", 0.8165, 0.9844, 0.0666], ["S", 0.4834, 0.6503, 0.0012], ["S", 0.4829, 0.6507, 0.1346], ["Mo", 0.6496, 0.1513, 0.0669], ["S", 0.3161, 0.8197, 0.0018], ["S", 0.3159, 0.8176, 0.1347], ["Mo", 0.8159, 0.4839, 0.067], ["S", 0.4822, 0.1505, 0.9999], ["S", 0.4839, 0.1524, 0.1342], ["Mo", 0.9817, 0.8163, 0.0666], ["S", 0.6496, 0.4848, 0.0001], ["S", 0.6493, 0.4837, 0.1341], ["Mo", 0.9825, 0.3178, 0.0665], ["S", 0.6492, 0.9841, 0.0003], ["S", 0.6507, 0.9851, 0.134], ["Ti", 0.4833, 0.7294, 0.8274], ["O", 0.082, 0.2718, 0.4506], ["O", 0.2166, 0.1999, 0.661], ["Y", 0.3626, 0.91, 0.7159], ["Ti", 0.036, 0.3297, 0.7991], ["O", 0.7457, 0.3275, 0.3087], ["Ti", 0.5684, 0.2441, 0.7775], ["Ti", 0.7469, 0.7989, 0.4493], ["O", 0.1195, 0.8176, 0.3895], ["O", 0.5575, 0.3351, 0.4863], ["Y", 0.3412, 0.9343, 0.8537], ["O", 0.281, 0.9983, 0.6444], ["Ti", 0.7014, 0.0515, 0.673], ["O", 0.1396, 0.1325, 0.2408], ["O", 0.5597, 0.8446, 0.3613], ["O", 0.8858, 0.2355, 0.6762], ["Ti", 0.1529, 0.3314, 0.522], ["O", 0.6855, 0.9047, 0.8404], ["O", 0.5742, 0.0373, 0.5078], ["O", 0.8428, 0.0567, 0.502], ["O", 0.7533, 0.0333, 0.5977], ["O", 0.8398, 0.9854, 0.3934], ["O", 0.6799, 0.6514, 0.7082], ["O", 0.9911, 0.9005, 0.3074], ["O", 0.0962, 0.4681, 0.3066], ["O", 0.9316, 0.6475, 0.8163], ["O", 0.3178, 0.4931, 0.5047], ["O", 0.7331, 0.4069, 0.7515], ["O", 0.8415, 0.2806, 0.4798], ["O", 0.6036, 0.1438, 0.8408], ["O", 0.3286, 0.4696, 0.377], ["O", 0.5654, 0.632, 0.8372], ["O", 0.5194, 0.9642, 0.6471], ["O", 0.3812, 0.08, 0.7792], ["O", 0.1257, 0.0149, 0.7442], ["Ti", 0.3537, 0.3183, 0.3647], ["Y", 0.5448, 0.1843, 0.3501], ["O", 0.1518, 0.3297, 0.7333], ["O", 0.6192, 0.6088, 0.4685], ["Y", 0.7035, 0.5752, 0.7928], ["O", 0.3868, 0.2249, 0.3013], ["O", 0.4392, 0.7902, 0.8965], ["O", 0.275, 0.9823, 0.5016], ["O", 0.8386, 0.4748, 0.4108], ["Y", 0.2866, 0.2306, 0.7655], ["O", 0.8586, 0.8278, 0.7812], ["O", 0.4066, 0.9875, 0.4033], ["Y", 0.858, 0.424, 0.6775], ["Ti", 0.517, 0.9185, 0.4276], ["O", 0.1802, 0.7116, 0.8789], ["O", 0.0724, 0.4593, 0.5353], ["Y", 0.9162, 0.7095, 0.5755], ["O", 0.6404, 0.1306, 0.7319], ["O", 0.3464, 0.7652, 0.4566], ["O", 0.0396, 0.4856, 0.7469], ["O", 0.933, 0.2706, 0.3652], ["Ti", 0.0498, 0.2362, 0.6584], ["Ti", 0.1039, 0.9817, 0.6613], ["O", 0.8013, 0.5139, 0.5146], ["Ti", 0.5809, 0.5879, 0.6355], ["O", 0.5936, 0.8184, 0.4742], ["Y", 0.4001, 0.9548, 0.573], ["Ti", 0.9594, 0.7497, 0.3493], ["Ti", 0.6782, 0.496, 0.4374], ["O", 0.1583, 0.2649, 0.8345], ["O", 0.0394, 0.4461, 0.8533], ["O", 0.845, 0.0412, 0.2786], ["Ti", 0.8814, 0.1583, 0.4312], ["O", 0.6825, 0.0967, 0.3974], ["Ti", 0.6499, 0.3823, 0.563], ["O", 0.2721, 0.6862, 0.6741], ["O", 0.5048, 0.3533, 0.8075], ["O", 0.95, 0.61, 0.3076], ["Ti", 0.9034, 0.4365, 0.341], ["O", 0.7745, 0.7969, 0.6168], ["Ti", 0.1394, 0.3977, 0.3768], ["Ti", 0.3632, 0.184, 0.4969], ["O", 0.1818, 0.7964, 0.7777], ["Ti", 0.8851, 0.973, 0.5722], ["Ti", 0.4361, 0.6748, 0.5171], ["O", 0.4677, 0.1831, 0.5707], ["O", 0.0692, 0.6962, 0.4974], ["O", 0.5566, 0.3976, 0.3782], ["O", 0.8571, 0.8342, 0.51], ["O", 0.0173, 0.6007, 0.6209], ["O", 0.026, 0.2013, 0.579], ["O", 0.475, 0.2594, 0.6985], ["O", 0.0864, 0.5118, 0.4185], ["Ti", 0.2721, 0.5363, 0.7111], ["Ti", 0.6749, 0.0531, 0.8003], ["O", 0.5219, 0.6665, 0.5813], ["Ti", 0.7462, 0.1482, 0.5374], ["O", 0.149, 0.2295, 0.3448], ["O", 0.3199, 0.6059, 0.7853], ["O", 0.1423, 0.9503, 0.8561], ["Ti", 0.0704, 0.6064, 0.8114], ["Ti", 0.9726, 0.5023, 0.478], ["O", 0.0448, 0.9539, 0.5832], ["O", 0.4934, 0.4092, 0.5987], ["O", 0.4227, 0.5291, 0.6853], ["Ti", 0.1678, 0.5882, 0.6024], ["O", 0.7076, 0.9284, 0.7211], ["O", 0.3201, 0.7256, 0.5614], ["Ti", 0.7069, 0.9992, 0.3343], ["O", 0.9732, 0.8018, 0.6803], ["O", 0.9498, 0.031, 0.6663], ["O", 0.7367, 0.5259, 0.621], ["O", 0.5925, 0.0525, 0.287], ["O", 0.323, 0.1978, 0.4217], ["Ti", 0.0494, 0.8624, 0.7955], ["O", 0.2583, 0.2353, 0.5342], ["O", 0.8679, 0.1762, 0.8008], ["O", 0.7371, 0.2845, 0.5901], ["Ti", 0.3866, 0.2302, 0.6336], ["Ti", 0.8179, 0.8378, 0.7036], ["O", 0.1612, 0.4342, 0.6364], ["Ti", 0.0153, 0.0741, 0.3016], ["Ti", 0.2221, 0.8333, 0.4511], ["O", 0.8065, 0.7018, 0.3973], ["O", 0.4757, 0.8892, 0.79], ["H", 0.6498, 0.1147, 0.2567], ["H", 0.1246, 0.0589, 0.2141], ["H", 0.3089, 0.1836, 0.2738], ["H", 0.1585, 0.5629, 0.2939], ["H", 0.76, 0.8865, 0.8278], ["H", 0.1439, 0.2366, 0.8741], ["H", 0.522, 0.8301, 0.9204], ["H", 0.2039, 0.656, 0.9034]]}, "definitions": "The barrier for holes is the channel's valence edge less the insulator's, and that for electrons is the insulator's conduction edge less the channel's. By our own rule, the glass's valence edge passes over one filled level for every 20 anions, which in oxides usually puts it 0.2 to 0.7 eV under the highest, and with nitrogen can put it further. Its conduction edge passes over up to as many empty levels that are spread over fewer than ten atoms.", "run_times": ["r²SCAN and HSE06 on the channel in our DFT code, 2 runs (3 to 12 atoms): 8 to 30 s each on 16 vCPUs (AMD EPYC, Intel Xeon).", "melt, quench and vibrations of the glass with PET-MAD, 6 runs (116 atoms): 1,840 to 1,941 s each on 4 vCPUs (AMD EPYC).", "r²SCAN relaxation of the glass in our DFT code, 6 runs (116 atoms): 172 to 366 s each on 16 vCPUs (AMD EPYC).", "levels of the glass in our DFT code, once with HSE06 and twice with dielectric-dependent PBE0, 6 runs (116 atoms): 298 to 775 s each on 16 vCPUs (AMD EPYC, Intel Xeon).", "melt and quench of the film with PET-MAD, 16 runs (128 atoms): 1,854 to 2,181 s each on 4 vCPUs (AMD EPYC).", "relaxation of the sheet on the film with PET-MAD and D3, 16 runs (164 atoms): 467 to 1,077 s each on 4 vCPUs (AMD EPYC).", "r²SCAN+rVV10 relaxation of the stack in our DFT code, 16 runs (164 atoms): 61 to 167 s each on 16 vCPUs (AMD EPYC, Intel Xeon)."]}